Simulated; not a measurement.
{"formula": "RuOF2", "space_group": "P2_1/c", "property": "altermagnetism and spin splitting", "method": {"name": "r²SCAN", "program": "dft", "known_error": "Its classing of a given order agreed with a second analysis for all 137 antiferromagnets in our tests, so it is as sure as the calculated order and structure."}, "notes": ["These values belong to the calculated collinear order, which may well not be the real one, and another order would have others.", "The remaining notes are on the crystal's structure and ground state.", "r²SCAN can choose the wrong magnetic order, or give one to a crystal that really has none."], "caution": "The crystal's structure or ground state is in some doubt; see the notes after the results.", "values": {"is_altermagnet": false, "largest_spin_moment_within_a_sphere_μB": 0.69, "best_other_order_less_best_altermagnet_meV_per_magnetic_atom": -105}, "structure": {"cell": {"a": 5.285, "b": 4.674, "c": 9.688, "beta": 120.58}, "sites": [["Ru", "4e", 0.1532, 0.0146, 0.394], ["O", "4e", 0.1467, 0.2164, 0.7599], ["F", "4e", 0.1514, 0.7183, 0.0752], ["F", "4e", 0.4875, 0.7115, 0.9123]], "relaxed_in": "r²SCAN", "starting_structure": "a calculated one from the Alexandria database"}, "ground_state": {"method": "r²SCAN", "program": "dft", "energy_above_hull_meV_per_atom": 55, "magnetic_order": "antiferromagnetic"}, "notes_on_the_results": {"notes": ["In the calculated order, spins are parallel out to 3.16 Å, and opposed in all of the Ru–Ru pairs at 3.20 Å and in all at 3.36 Å. The real crystal's pattern can be another.", "It isn't an altermagnet, since a translation takes one spin's atoms to the other's, which makes the two spins' bands the same at every k-point. Of the orders that were searched, the best altermagnet lies 105 meV per Ru higher. That compares the best order of each sort on the structure and k-points of the search's rougher runs, and so leaves out what each gains by relaxing.", "The remaining notes are on the crystal's structure and ground state.", "The crystal's relaxation began in space group Pnna with 16 atoms in the primitive cell, and didn't keep that symmetry.", "Another structure of this formula, one from OQMD in space group Immm, lies 34 meV per atom below the crystal.", "Against the structure on which the magnetic orders were first compared, the lowest one's relaxation strains the crystal by up to 2.6% and shifts atoms by up to 0.19 Å.", "Without a U, the gap in r²SCAN of a compound with moments on an open d shell can be several times too narrow.", "The ground state leaves out spin–orbit coupling, which is strong on Ru, and can change or remove the moments, and with them the order and any gap."]}}